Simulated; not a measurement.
{"formula": "Ba3Sn2Ge4", "space_group": "C2/m", "property": "Mössbauer parameters", "of": {"nucleus": "119Sn"}, "method": {"name": "r²SCAN", "program": "dft", "known_error": "In our tests its isomer shifts missed 27 measured ones by 0.12 mm/s on average, and its splittings were typically a quarter off, and too large for tin(II)."}, "notes": ["The parameters are for atoms at rest. Velocities are for the γ ray of 23.87 keV. The splitting has the sign of eQVzz, for the excited level's tabulated quadrupole moment Q of −132 mb (Stone, IAEA, INDC(NDS)-0833, 2021).", "The isomer shift is against CaSnO₃ or SnO₂, from the density at the nucleus by a straight line that is fitted to the measured shifts of 27 sites. How well it ranks similar crystals hasn't been tested.", "Spin–orbit coupling is left out, which can move the gradients at and beside Sn. In our tests it moved some heavy elements' by next to nothing, and Bi's in Bi₂Se₃ by over half."], "caution": "The crystal's structure or ground state is in some doubt; see the notes after the results.", "values": {"sites": {"Sn": {"isomer_shift_mm_per_s": 2.11, "quadrupole_splitting_mm_per_s": 1.08, "Vzz_1e21_V_per_m2": -13.0, "asymmetry": 0.2, "Vzz_axis": "at 68° to its shortest bond (to Ge)"}}}, "structure": {"cell": {"a": 13.364, "b": 4.417, "c": 9.341, "beta": 88.76}, "sites": [["Ba", "2a", 0, 0, 0], ["Ba", "4i", 0.3233, 0, 0.3264], ["Sn", "4i", 0.4166, 0, 0.7427], ["Ge", "4i", 0.0867, 0, 0.4374], ["Ge", "4i", 0.2443, 0, 0.9203]], "relaxed_in": "r²SCAN", "starting_structure": "a calculated one from the Alexandria database"}, "ground_state": {"method": "r²SCAN", "program": "dft", "energy_above_hull_meV_per_atom": 28, "magnetic_order": "none"}, "notes_on_the_results": {"notes": ["By Löwdin's projections, Sn's valence shell holds 1.36 s and 2.66 p electrons, of which the p orbital along the axis of Vzz holds 1.02 electrons, and the two across it 0.82 each on average. These counts move charge from anions to cations, so they compare only between sites with like neighbours, and to about 0.03 electron. In our tests such counts followed large changes of a gradient, but not always those of about 10%. In a few test crystals an s electron was worth about +3.6 mm/s of shift, and a p electron −0.4.", "The remaining notes are on the crystal's structure and ground state.", "The crystal's relaxation moved far from the starting structure."]}, "run_times": {"this_property": ["r²SCAN single point with electric field gradients, 2 runs (9 atoms): 19 s (750 k-points) and 38 s (1,500 k-points) on 16 vCPUs (AMD EPYC).", "r²SCAN single point (9 atoms, 324 k-points): 13 s on 16 vCPUs (AMD EPYC).", "Together these used 19 vCPU-minutes."]}}